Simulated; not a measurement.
{"film": "amorphous In–Ga–Zn oxide (In:Ga:Zn = 10:1:1)", "defect": "an oxygen vacancy", "method": "Plane-wave PAW DFT in VASP 6.6.1, with the potentials In_d, Ga_d_GW, Zn, O and H, at 450 eV, in a periodic amorphous cell of about 72 metal atoms, made self-consistent at the one k-point (¼, ¼, ¼). Each run begins with a rough one in PBEsol, which in a charged cell gives a BRMIX warning, as it starts from neutral atoms. Every run is a single point at a structure that r²SCAN relaxed in our DFT code, in a cell that a learned potential had quenched. A defect's structure is a minimum from a search about one site. It needn't be the lowest there, nor its charge the stable one. The cell has one defect for about 100 O, and a uniform background cancels any charge. Its O are matched to the perfect film's by the least movement, which also names any vacant site, and a distance from the defect is from the nearest of that site and its H. r²SCAN and LAK are meta-GGAs, and HSE06 is a screened hybrid. A quadrupole coupling, as NMR sees it, is C_Q = eQV_zz/h, where V_zz is the largest principal value in size of the electric field gradient at the nucleus, with the atoms at rest and no spin. η is that tensor's asymmetry, from 0 to 1, and near 1 the sign of C_Q means little. Q is 2.85783 for ²H, −25.58 for ¹⁷O, 772 for ¹¹⁵In, 107 for ⁷¹Ga and 122 for ⁶⁷Zn, in mb (Pyykkö, Mol. Phys. 116, 1328, 2018), the last good to 8%. The cores are frozen, so their polarisation is left out. The atoms described are any H, any hydroxyl's O, the nearest metal to any H on metal and, where electrons are trapped, the nearby metal or pair of metals whose spheres gain most s electrons in r²SCAN. Beside an H, those must also match the metals that hold the electrons in our DFT code. If that leaves no O or no metal, the most changed one is added, which is that within 4 Å whose 1s level the defect moves most, up or down. In, Ga and Zn count as bonded to O within 2.65, 2.35 and 2.5 Å, and to H within 2.45, 2.2 and 2.25, and H to O within 1.3.", "film's_making": "The film is modelled by 7 cubic, periodic and stoichiometric cells of 177 atoms, with no surface and no hydrogen of their own. A learned potential cooled each from a melt, at 30 K/ps from 1,900 to 700 K, at no pressure. Most compositions were cooled more slowly, but those like this one then tend to crystallise. 1 more of this film's cells was dropped for beginning to crystallise. r²SCAN relaxed the cells to zero pressure, though a cube keeps a shear stress of about 1 GPa, and aged them: it put a vacancy (neutral, and +2) or a proton at each O, or a hydride beside each metal atom, relaxed, undid that and relaxed again, and kept any form that was over 0.04 eV lower with no O–O or metal–metal bond. A wider search can still find lower ones. A sputtered or ALD film isn't made so, and its structure may differ.", "known_errors": "Against PySCF's r²SCAN with all electrons in 11 small molecules, the gradients at In, Ga and Zn were on average 10 to 12% too small with the usual potentials, and 2 to 4% with semicore ones, which free the next s and p shells. With either they were about 4% too small at O, and 3% too large at H. In four cells of amorphous InGaZnO₄, semicore potentials raised In's by 10%, Ga's by 9% and Zn's by 4%. No value here is corrected for that. In five defects' cells with the usual potentials, a cutoff of 600 eV or four k-points moved an element's in r²SCAN by under 1% on average. No larger cell was tried, and no second code has repeated a film.", "lab_check": "Against seven measured couplings of Zn, Ga and O in crystalline oxides and hydroxides, r²SCAN's median miss was 20%, which misses our bar of 15%, LAK's 20% and HSE06's 18%. r²SCAN's were 20 to 26% too small at three Ga, 43% at the one Zn, and up to 17% too large at three O. With semicore potentials, which we tried afterwards, its median miss was 18%. We found none at In or H, or in a film.", "series": "Quadrupole couplings: oxygen vacancies in amorphous In–Ga–Zn oxide (In:Ga:Zn = 10:1:1)", "cell": {"name": "cell 4, site 170", "atoms_with_no_defect": "In60 Ga6 Zn6 O105", "side_Å": 13.36, "film's_density_g/cm³": 6.57}, "charge": "+2", "metals_about_the_vacant_site_in_the_perfect_film": "In3", "atoms_within_4_Å_of_the_defect_or_described_below,_by_their_numbers_in_this_cell,_xyz_in_Å": "the vacant site: 0.00 0.00 0.00; O 73: -0.26 1.60 -0.73; In 57: 0.74 -1.76 0.17; In 39: -1.90 1.08 0.39; O 78: 0.71 -0.75 1.99; In 53: -0.04 0.53 -2.51; O 133: 1.07 -1.37 -1.95; O 144: -2.20 -0.81 1.15; O 154: -0.81 -2.77 -0.81; O 95: -1.36 1.51 2.48; O 111: 2.87 -1.49 0.65; O 77: -1.53 -0.71 -3.03; In 35: 2.84 0.11 2.09; O 175: -3.09 1.00 -1.38; In 5: -2.55 -2.65 0.28; O 97: 1.78 1.36 -2.99; In 37: 0.14 3.73 -0.77; In 36: 3.19 1.52 -1.46; O 151: 2.07 1.97 2.55; In 18: -2.12 -0.28 3.19; Zn 69: 0.42 1.78 3.43; Ga 60: 0.01 -3.05 -2.52", "about_this_form": ["This form is a minimum in r²SCAN, but not in HSE06. Relaxing it in HSE06 in our DFT code led to another structure, with a move of 0.8 Å and a formation energy about 0.1 eV lower. All values here, HSE06's included, are at r²SCAN's structure.", "The perfect film here is a lower form of the cell, to which the search for this defect led.", "The film doesn't go back once this defect is undone, so its changes include a lasting rearrangement."], "nuclei": [{"nucleus": "¹⁷O of atom 175", "is": "the most changed O within 4 Å", "neighbours_(and_how_many_O_each_metal_has)": "In at 2.11 Å (6 O), In at 2.12 Å (6 O), In at 2.14 Å (5 O), In at 2.32 Å (6 O)", "from_the_defect_Å": 3.54, "in_the_perfect_film": "In at 2.04 Å (5 O), In at 2.07 Å (6 O), In at 2.14 Å (6 O), In at 2.45 Å (7 O)", "moved_from_there_Å": 0.18, "in_the_perfect_film_in_r²SCAN": {"C_Q_MHz": 2.75, "η": 0.24}, "C_Q_MHz": {"r²SCAN": 2.23, "LAK": 2.11, "HSE06": 2.31}, "η": {"r²SCAN": 0.63, "LAK": 0.65, "HSE06": 0.62}}, {"nucleus": "¹¹⁵In of atom 57", "is": "the most changed metal within 4 Å", "neighbours": "O at 2.08, 2.10, 2.19, 2.19 and 2.20 Å; nearest metal Ga at 3.08 Å", "from_the_defect_Å": 1.92, "in_the_perfect_film": "O at 2.04, 2.11, 2.12, 2.19, 2.25 and 2.37 Å; nearest metal Ga at 3.09 Å", "moved_from_there_Å": 0.27, "in_the_perfect_film_in_r²SCAN": {"C_Q_MHz": 269, "η": 0.29}, "C_Q_MHz": {"r²SCAN": -285, "LAK": -280, "HSE06": -306}, "η": {"r²SCAN": 0.61, "LAK": 0.62, "HSE06": 0.6}}], "other_atoms_within_4_Å": {"columns": "the atom (and its neighbours), its distance from the defect in Å, C_Q in MHz in the perfect film in r²SCAN, the same here in r²SCAN, LAK and HSE06, and η here in r²SCAN", "rows": ["O 73 (In3, was In4) 1.78 1.53 4.45 4.09 4.73 0.14", "In 39 (5 O, was 6 O) 2.22 150 -157 -155 -167 0.40", "O 78 (In3, was In4) 2.24 1.55 -4.28 -4.05 -4.50 0.92", "In 53 (5 O) 2.56 128 -318 -318 -336 0.28", "O 133 (In3Ga) 2.61 -2.45 2.66 2.53 2.77 0.67", "O 144 (In3, was In3Zn) 2.61 3.49 4.74 4.37 5.05 0.35", "O 154 (In2Ga) 3.00 -5.46 5.99 5.62 6.23 0.46", "O 95 (In3Zn) 3.20 -2.77 -2.97 -2.82 -3.16 0.76", "O 111 (In4) 3.30 2.05 -1.69 -1.55 -1.77 0.46", "O 77 (In3) 3.47 4.98 4.40 4.06 4.65 0.72", "In 35 (6 O) 3.53 -284 -206 -204 -217 0.69", "In 5 (5 O) 3.69 -247 -218 -216 -232 0.46", "O 97 (In3) 3.74 4.70 3.81 3.56 4.04 0.72", "In 37 (5 O) 3.81 129 -203 -201 -214 0.95", "In 36 (5 O) 3.82 -149 -218 -216 -232 0.72", "O 151 (In2Zn) 3.83 5.72 5.18 4.64 5.51 0.48", "In 18 (4 O, was 5 O) 3.84 -315 -296 -292 -315 0.38", "Zn 69 (4 O) 3.88 18.6 22.6 23.0 23.1 0.32", "Ga 60 (5 O) 3.96 16.9 11.6 11.8 12.0 0.57"]}, "run_times": ["r²SCAN ground state, with core levels and field gradients, in VASP, 2 runs (176 to 177 atoms): 702 to 1,197 s each on 16 vCPUs (AMD EPYC).", "LAK ground state, with core levels and field gradients, in VASP (176 atoms): 808 s on 16 vCPUs (Intel Xeon).", "HSE06 ground state, with core levels and field gradients, in VASP (176 atoms): 2,393 s on 16 vCPUs (AMD EPYC)."]}